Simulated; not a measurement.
{"formula": "Cs2Ag2TiS4", "space_group": "P4_2/mcm", "property": "lattice thermal conductivity", "of": {"temperature_K": 600}, "method": {"name": "the phonons' Boltzmann equation with three-phonon, four-phonon and isotope scattering, and wave-like tunnelling between branches, on forces from r²SCAN+rVV10", "program": "The DFT code, phono3py 4.13 and FourPhonon 1.3, with our own scripts for the force constants", "known_error": "In our tests near 300 K, some in PBEsol, crystals that were too anharmonic for this method or had imaginary modes came out at 0.3 to 4 times the measured value."}, "notes": ["Wavevectors q are in the reciprocal axes of the conventional cell.", "The remaining notes are on the crystal's structure and ground state.", "r²SCAN+rVV10 puts Cu's and Ag's filled d levels too high, so such a compound's gap is typically 0.6 to 1.1 eV too narrow, and can close."], "caution": "Some of these results are doubtful; see the notes after them.", "structure": {"cell": {"a": 6.005, "c": 13.597}, "sites": [["Cs", "4i", 0.2714, 0.2714, 0], ["Ag", "4e", 0, 0.5, 0.25], ["Ti", "2b", 0, 0, 0.25], ["S", "8o", 0.2158, 0.2158, 0.3513]], "relaxed_in": "r²SCAN+rVV10", "starting_structure": "a measured one from the Crystallography Open Database"}, "values": {"conductivity_W_per_m_K": null}, "ground_state": {"method": "r²SCAN+rVV10", "program": "dft", "energy_above_hull_meV_per_atom": 0, "magnetic_order": "none"}, "notes_on_the_results": {"notes": ["The conductivity isn't settled, since in displacements as large as thermal motion's at 600 K the cubic forces are 30.3% of the harmonic ones, and we trust force constants of the lattice at rest only up to 30%. The fitted force constants give no imaginary phonon.", "Its phonons' widths are on average 9.0% of their frequencies, where we trust this perturbation theory only up to 8%. The solution itself came to 0.51 W/(m K), as a mean over directions. That and the figures below may be far off, and count as no values. In our tests, crystals that were too anharmonic mostly came out at 0.4 to 0.9 times their measured conductivities, but CuI at 4 times. The force constants were fitted to the forces in 66 randomly displaced supercells, with Born charges found by perturbation theory with r²SCAN.", "By direction, the solution came to 0.56 W/(m K) in the plane of a and b, and 0.40 along c.", "The heat capacity is 1.49 MJ/(m³ K). In displacements as large as classical thermal motion's, the cubic forces are 30% of the harmonic ones. The strongest bonds set that figure, which says little of a loosely held atom. Over all the modes, most of which carry little heat, the phonons' widths are on average 9.0% of their frequencies. Four-phonon collisions make 24% of the scattering of those that carry the heat.", "Half of the heat is carried by phonons below 29 cm⁻¹, and nine tenths below 79, in a spectrum that reaches 431 and whose widest gap runs from 270 to 362. Half is carried by free paths of over 8.8 nm, in modes that hold 0.74% of the heat capacity. Half is carried by phonons that are faster than 1.6 km/s, and half by those that live longer than 5.7 ps. These medians follow whichever modes still carry the heat, so more scattering can raise them.", "By frequency, 21% of the heat is carried below 20 cm⁻¹, and from there, in steps of 10 cm⁻¹, the shares are 33, 19, 7, 3, 3, 5, 3 and 3%, with 4% above 100. By branch, counted from the lowest at each wavevector, the first 6 carry 18, 23, 24, 5, 6 and 2%, and the other 48 together 22%.", "These are the 8 modes with the largest shares of the heat on this mesh of 405 wavevectors, each with its number of equivalent wavevectors, its frequency, speed and lifetime, and their joint share: branch 3 at q = (1/9, 0, 0), ×4, 22 cm⁻¹, 3.4 km/s, 13 ps, 6.5%; branch 3 at q = (0, 0, 1/5), ×2, 15 cm⁻¹, 3.0 km/s, 30 ps, 4.5%; branch 2 at q = (1/9, 0, 0), ×4, 11 cm⁻¹, 1.8 km/s, 28 ps, 4.0%; branch 3 at q = (1/9, 0, 1/5), ×8, 26 cm⁻¹, 3.0 km/s, 6.5 ps, 4.0%; branch 2 at q = (1/9, 0, 1/5), ×8, 14 cm⁻¹, 1.7 km/s, 18 ps, 3.8%; branch 3 at q = (1/9, 1/9, 0), ×4, 30 cm⁻¹, 3.1 km/s, 8.4 ps, 3.0%; branch 1 at q = (1/9, 0, 1/5), ×8, 14 cm⁻¹, 1.8 km/s, 10 ps, 2.3%; branch 1 at q = (1/9, 1/9, 2/5), ×8, 23 cm⁻¹, 1.5 km/s, 17 ps, 2.2%. The modes nearest Γ also stand for the longer waves that the mesh misses, so their shares, and those of the lowest frequencies, depend on the mesh. The four-phonon rates are sampled at random, so the lifetime and share of a mode that is scattered mostly that way can be far off.", "It would be 28% higher without four-phonon scattering, the same with one isotope of each element, and 1% lower by relaxation times, which treat every collision as resisting the flow. Tunnelling between modes gives 27% of it, or 0.14 W/(m K), which is left out of the shares of the heat above. Our own correction for the longest sound waves, which phono3py's mesh samples poorly, gives 10% of the conductivity. In grains of 100 nm, whose walls scatter every phonon, it is 0.45 W/(m K), or 88% as much. That includes 0.14 W/(m K) of tunnelling, which was calculated again with the walls' scattering added to the modes' widths. Of the heat in those grains, tunnelling aside, half is carried below 30 cm⁻¹ and nine tenths below 82, and the lowest three branches carry 61%. With tunnelling, the conductivity within such a grain is 0.51 W/(m K) along a, 0.51 along b and 0.34 along c. Tunnelling isn't calculated again for the mean values without four-phonon scattering and with one isotope of each element, but is held at 0.14 W/(m K).", "By the fitted force constants, the lowest optical mode at Γ is 31 cm⁻¹, moving the atoms mostly perpendicular to c, with 63% of its kinetic energy on Ag, 16% on Cs and 16% on S; and the lowest mode of the waves that double the cell, at Z, is 20 cm⁻¹, moving the atoms mostly perpendicular to c, with 37% of its kinetic energy on Ag, 37% on Cs and 19% on S. Under 40 cm⁻¹ the fit can be off by tens of cm⁻¹, and can hide a weak instability. A mode can be low because its atoms are heavy, so these shares needn't show which atom is held most loosely.", "At 600 K its phonons are strongly damped. Heat then also shifts their frequencies, which is left out, and can change the value by a third or more.", "A separate calculation of its harmonic spectrum, by frozen waves, found no imaginary mode at its own wavevectors."]}, "run_times": {"this_property": ["Drawing of randomly displaced supercells: 1 s on 4 vCPUs (AMD EPYC).", "r²SCAN+rVV10 single point, 70 runs: from 8 s (54 atoms, 6 k-points) to 1.7 min (90 atoms, 8 k-points) on 16 vCPUs (AMD EPYC), summing to 26 min.", "r²SCAN DFPT permittivity and Born charges with their ground state (18 atoms, 32 k-points, further k-points of its own for the field's response): 26 s on 16 vCPUs (AMD EPYC).", "phono3py and FourPhonon, phonon Boltzmann transport with three-phonon scattering and randomly sampled four-phonon processes, after a fit of force constants to given forces (18 atoms, 405 three-phonon q-points): 2.6 min on 16 vCPUs (AMD EPYC).", "Together these used 7.6 vCPU-hours."]}}